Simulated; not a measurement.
{"formula": "Pd4GeSi3", "space_group": "Pm", "property": "orbital make-up of the electronic states", "method": {"name": "r²SCAN, with Löwdin's projections of the states", "program": "our DFT code", "known_error": "In our tests on 61 crystals, our DFT code and VASP agreed within 0.05 eV on a centre and 1 point on a share nine times in ten, but another choice of orbitals often changes a share by 10 to 60% of itself, and typically moves a centre by 0.1 eV, or by 0.3 for an early metal's d and 0.7 for a metal's p."}, "notes": ["Our DFT code projects the states on free atoms' orbitals, made orthogonal by Löwdin's method, and our own script averages over energy, so counts and shares are approximate.", "A shell's centre is the mean energy of the middle 80% of its filled states, over all its element's atoms, and its marks are the means around their 10% and 90% points. Its count includes its share of the bonds, so a formally empty shell has one too.", "Energies are from the Fermi level, and states are counted down to −12 eV, or −17 for Ge 4s, Ge 4p and Si 3p. A shell may have gaps between its marks, so its centre is a mean and needn't be a level. Weight in a distant band can pull a mark far out, and the centre too.", "Densities of states are of both spins, and are converged to about 5%, except beside narrow peaks and in dips. Those at the Fermi level are averaged over about 0.1 eV, so beside a steep edge they take in its tail.", "The rest of the states lies in shells that aren't named, such as most elements' outer s, or in no orbital, as between the atoms. Most metals' empty p shells aren't projected on, so their neighbours' counts and shares take in part of that weight."], "values": {"filled_shells": {"Pd 4d": {"electrons_per_atom": 9.2, "centre_eV": -4.49, "lower_mark_eV": -6.6, "upper_mark_eV": -2.6}, "Ge 4s": {"electrons_per_atom": 1.5, "centre_eV": -9.12, "lower_mark_eV": -11.7, "upper_mark_eV": -2.5}, "Ge 4p": {"electrons_per_atom": 2.7, "centre_eV": -4.23, "lower_mark_eV": -8.1, "upper_mark_eV": -1.1}, "Si 3p": {"electrons_per_atom": 2.7, "centre_eV": -4.38, "lower_mark_eV": -8.0, "upper_mark_eV": -1.2}}, "states_at_the_fermi_level_per_eV_per_atom": 0.25, "mean_states_per_eV_per_atom_in_ranges_from_the_fermi_level": {"−1.5 to 0 eV": 0.26, "−0.3 to 0 eV": 0.25, "0 to 0.3 eV": 0.28, "0 to 1.5 eV": 0.33}, "shares_at_the_fermi_level_percent": {"Si 3p": 36, "Pd 4d": 32, "Ge 4p": 12, "Ge 4s": 4, "the rest": 16}, "states_at_the_fermi_level_per_eV_per_atom_of_its_element": {"Pd 4d": 0.16, "Ge 4s": 0.072, "Ge 4p": 0.25, "Si 3p": 0.24}}, "structure": {"cell": {"a": 5.63, "b": 3.477, "c": 6.175, "beta": 90.06}, "sites": [["Pd", "1a", 0, 0, 0], ["Pd", "1a", 0.4939, 0, 0.8867], ["Pd", "1b", 0.0093, 0.5, 0.3717], ["Pd", "1b", 0.4959, 0.5, 0.4936], ["Ge", "1a", 0.8231, 0, 0.6137], ["Si", "1a", 0.3223, 0, 0.2614], ["Si", "1b", 0.1808, 0.5, 0.7642], ["Si", "1b", 0.6801, 0.5, 0.1167]], "relaxed_in": "r²SCAN", "starting_structure": "a calculated one from the Open Quantum Materials Database"}, "ground_state": {"method": "r²SCAN", "program": "our DFT code", "energy_above_hull_meV_per_atom": 30, "magnetic_order": "none"}, "notes_on_the_results": {"notes": ["Within 1.5 eV of the Fermi level the density of states, per eV and atom and averaged over about 0.1 eV, is highest (0.43) at the lower end of that range. Within 1.5 eV of the Fermi level it is lowest (0.22) at −0.50 eV."]}, "run_times": {"this_property": ["Our DFT code, r²SCAN single point with density of states (8 atoms, 420 k-points, 2,508-point k-mesh for the density of states): 40 s on 16 vCPUs (AMD EPYC)."]}}